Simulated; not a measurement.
{"material": "amorphous SiO₂/largely crystalline HfO₂ with an oxide layer of 50% Ge and 50% Sr", "family": "dipole layers between amorphous silica and largely crystalline hafnia", "design": {"dopant": "Ge", "codopant": "Sr", "share": 50}, "added_cations_1e14_per_cm2": {"Ge": 3.63, "Sr": 3.63}, "method": "Learned potentials made this structure. NEP89 quenched the two films, and PET-MAD relaxed them, and then, with every mass set to 25 u, melted the middle of the stack at 5000 K, held it at 3200 K for 4.5 ps, cooled it to 1400 K in 9 ps and then to 100 K, and relaxed it. r²SCAN at 500 eV (PAW, Γ point, dipole correction) then relaxed it for up to 12 steps, towards 0.12 eV/Å. Atoms tagged 0 stayed where the potentials put them, and those tagged 2 moved as one body. The undoped stacks' and crystalline oxides' values were calculated beforehand in the DFT code, with the same PAW files. A threshold shift is the vacuum step of a blank, which is the same stack with a layer of HfO₂, less this stack's.", "check_against_measurements": "This method missed its check: for six elements, differences between mean shifts were 0.32 V off, where 0.25 was allowed and predicting no change gives 0.44. That supports a large change's direction, and not its size. The other quantities are unchecked. No measured shift was compared for Ge. Measured with Sr alone, in other stacks: the most negative of five caps of unknown dose (Kirsch et al., Applied Physics Letters, 2008), whose shifts were 0.25 to 0.6 V in size (Sivasubramani et al., VLSI Symposium 2007).", "limits": "There is no silicon channel, gate metal or fixed charge, and the layer was put at the interface by hand. The potentials have no explicit long-range electrostatics. PET-MAD's energies favour large dipoles more than r²SCAN's do, so it probably exaggerates differences between layers. The slab's free faces can set its gap. The melt's height is fixed by an assumed volume for each oxide, which the added thickness mostly repeats.", "note": "This is one small glass. Its step scatters from glass to glass by 0.6 to 1.2 V, depending on the layer, so only the mean of many is a prediction. A state's shares are as the DFT code divides it among the atoms, and another division would give other shares.", "zero_of_the_shifts": "The blank only adds HfO₂ to HfO₂, which should shift nothing, yet its vacuum step lies 0.26 ± 0.05 V from that of the stack with no layer, for an unknown cause. So the zero of these shifts is unsure by about that much, and those from the blank were mostly more negative than the measured ones.", "threshold_shift_of_all_cells_V": {"mean": -0.64, "standard_error": 0.074, "cells": 128, "mean_from_the_stack_with_no_layer": -0.375}, "r2SCAN": {"vacuum_step_hafnia_less_silica_eV": -1.54, "slab_gap_eV": 3.943, "highest_filled_state_shares": {"O": 0.93, "Si": 0.0, "Hf": 0.06, "Ge": 0.0, "Sr": 0.01}, "lowest_empty_state_shares": {"O": 0.54, "Si": 0.01, "Hf": 0.19, "Ge": 0.24, "Sr": 0.02}, "threshold_shift_V": 0.513, "largest_force_left_eV_per_angstrom": 0.065, "dopants": {"Ge": {"effective_coordination_number": 4.22, "oxygen_bond_angstrom": 1.78, "share_of_its_oxygens_on_Si": 0.12, "share_of_its_oxygens_on_Hf": 0.75}, "Sr": {"effective_coordination_number": 5.95, "oxygen_bond_angstrom": 2.574, "share_of_its_oxygens_on_Si": 0.25, "share_of_its_oxygens_on_Hf": 0.75}}, "Si_O_Si_bridges": 44, "oxygens_on_one_Si": 8, "O_O_bonds": 0}, "structure_from_the_learned_potentials": {"cell_angstrom": [10.5, 10.5, 29.0], "elements": "O Si O Si O O O O O O Si O Si O O O O Si O Si O O O Si O O Si O O O O Si Si Si O O Si O Si O O O O O O O Si Si Si O Si O Si Si O Si O O O O Si O Si Si O O O O O O Si O O Hf O O O O O O O Hf O O Hf O O Hf Hf Hf Hf O O O O O Hf O O O O O Hf O Hf Hf Hf O Hf O Hf Hf O O O Hf O Hf Hf O O O O Hf O O O O O O Hf O O Hf O O Hf O O Hf Hf O O O Ge O Sr O O Ge Ge Sr O Ge O O O O O O Sr Sr O O", "tags": "10001100010110110101101110011001111100011100111000100111100001000000010011211212221112221112221121211221212112211211211221221222211222112112221111111111111111111111", "positions_angstrom": [[1.007, 1.757, 10.776], [8.499, 0.38, 6.435], [6.005, 5.307, 8.027], [9.253, 5.872, 6.97], [6.575, 1.794, 12.09], [6.667, 3.707, 10.166], [2.183, 1.842, 8.216], [8.112, 10.235, 7.878], [0.698, 2.908, 6.295], [6.169, 8.929, 9.157], [9.8, 2.844, 7.142], [8.358, 3.661, 11.998], [1.028, 2.33, 9.262], [5.594, 0.103, 7.408], [2.839, 3.406, 11.628], [4.813, 3.593, 15.979], [1.512, 9.627, 7.884], [6.257, 8.222, 10.59], [10.091, 1.973, 8.479], [8.966, 7.009, 9.927], [4.212, 4.085, 9.479], [7.318, 10.379, 5.423], [6.753, 0.881, 9.817], [2.848, 4.335, 10.261], [6.559, 9.467, 11.644], [7.854, 5.862, 6.137], [1.434, 7.113, 6.12], [4.259, 0.638, 15.325], [2.802, 8.388, 9.842], [1.994, 0.681, 5.855], [9.397, 4.352, 7.508], [9.707, 9.414, 11.758], [1.401, 2.662, 12.112], [9.524, 4.756, 12.107], [9.566, 5.749, 10.792], [4.922, 7.452, 11.068], [5.011, 2.874, 6.22], [5.503, 6.865, 5.92], [4.252, 7.87, 5.927], [7.421, 7.108, 10.466], [9.068, 8.788, 13.11], [8.8, 0.26, 11.444], [9.069, 6.907, 8.233], [4.816, 9.271, 5.212], [9.665, 8.389, 10.467], [2.775, 5.889, 10.648], [6.779, 3.428, 11.791], [2.5, 8.381, 8.276], [2.096, 2.129, 6.611], [8.59, 2.023, 6.412], [3.305, 7.356, 10.989], [5.71, 4.23, 5.639], [5.738, 3.947, 8.903], [8.932, 5.854, 15.068], [9.312, 5.481, 13.527], [7.192, 0.485, 11.339], [1.488, 3.912, 9.45], [1.685, 7.072, 7.74], [0.053, 6.23, 6.002], [9.991, 10.393, 6.129], [1.025, 9.971, 6.354], [5.798, 4.176, 12.792], [6.66, 10.376, 8.59], [6.28, 5.552, 6.426], [3.852, 8.416, 7.394], [5.303, 1.534, 5.338], [3.381, 3.003, 6.186], [5.571, 2.79, 7.764], [1.128, 8.597, 5.526], [0.394, 3.923, 12.199], [5.718, 0.02, 5.785], [2.946, 6.941, 5.435], [2.94, 6.459, 15.386], [8.211, 9.78, 18.096], [6.477, 9.298, 21.969], [4.708, 0.15, 20.22], [3.229, 0.075, 18.174], [6.474, 4.051, 21.97], [1.225, 2.633, 19.963], [8.227, 3.725, 23.781], [8.226, 8.977, 23.782], [4.724, 5.166, 22.263], [9.687, 8.411, 18.793], [1.219, 0.053, 20.069], [9.897, 1.554, 19.538], [9.975, 9.299, 21.965], [1.233, 1.283, 23.728], [8.225, 10.414, 22.255], [1.289, 4.053, 18.541], [3.0, 1.541, 19.61], [8.525, 4.127, 18.069], [9.978, 1.325, 21.774], [4.727, 1.283, 23.728], [2.973, 4.052, 21.971], [4.728, 2.613, 19.488], [10.219, 5.445, 18.153], [4.727, 10.413, 22.256], [4.415, 8.035, 19.087], [1.224, 3.723, 23.788], [7.055, 8.324, 18.868], [1.375, 7.88, 19.776], [6.476, 6.576, 21.779], [2.975, 7.829, 23.36], [8.161, 5.686, 19.734], [2.975, 2.576, 23.355], [4.638, 4.04, 17.859], [9.976, 2.579, 23.356], [5.46, 8.37, 14.466], [7.581, 8.807, 14.439], [1.221, 8.976, 23.782], [1.226, 5.164, 22.263], [10.075, 6.674, 19.684], [0.765, 9.844, 11.966], [2.978, 1.329, 21.768], [8.26, 0.21, 20.124], [3.012, 6.641, 19.671], [4.721, 3.723, 23.784], [6.311, 6.645, 19.416], [1.481, 7.566, 15.67], [9.979, 4.048, 21.969], [8.219, 1.286, 23.726], [1.62, 8.688, 17.297], [1.232, 6.536, 23.732], [1.224, 10.415, 22.255], [8.133, 1.352, 17.982], [2.98, 6.579, 21.776], [2.974, 9.304, 21.973], [9.975, 6.575, 21.778], [8.228, 6.535, 23.734], [6.071, 0.099, 18.035], [6.72, 1.766, 19.539], [6.474, 1.326, 21.77], [4.727, 8.973, 23.782], [6.477, 7.827, 23.36], [10.358, 0.16, 18.0], [2.895, 5.352, 18.148], [9.976, 7.831, 23.358], [4.678, 5.518, 20.164], [1.257, 5.391, 20.171], [6.474, 2.578, 23.354], [8.228, 5.165, 22.261], [4.726, 6.532, 23.738], [10.227, 6.671, 15.596], [6.617, 3.32, 18.08], [2.167, 9.392, 12.881], [8.481, 4.631, 16.08], [1.929, 0.743, 16.081], [10.174, 2.953, 17.927], [1.736, 1.935, 13.485], [0.823, 9.308, 18.758], [4.897, 10.004, 14.169], [4.122, 2.642, 13.663], [5.782, 5.785, 17.731], [4.691, 9.737, 18.718], [2.619, 7.768, 12.388], [8.386, 2.939, 19.935], [8.162, 9.551, 16.129], [6.575, 0.116, 14.074], [3.732, 10.25, 12.798], [7.631, 6.84, 14.95], [6.581, 1.661, 16.037], [5.265, 5.952, 15.026], [2.709, 2.755, 17.86], [1.7, 9.247, 14.552]]}, "structure_after_r2SCAN": {"cell_angstrom": [10.5, 10.5, 29.0], "elements": "O Si O Si O O O O O O Si O Si O O O O Si O Si O O O Si O O Si O O O O Si Si Si O O Si O Si O O O O O O O Si Si Si O Si O Si Si O Si O O O O Si O Si Si O O O O O O Si O O Hf O O O O O O O Hf O O Hf O O Hf Hf Hf Hf O O O O O Hf O O O O O Hf O Hf Hf Hf O Hf O Hf Hf O O O Hf O Hf Hf O O O O Hf O O O O O O Hf O O Hf O O Hf O O Hf Hf O O O Ge O Sr O O Ge Ge Sr O Ge O O O O O O Sr Sr O O", "tags": "10001100010110110101101110011001111100011100111000100111100001000000010011211212221112221112221121211221212112211211211221221222211222112112221111111111111111111111", "positions_angstrom": [[1.022, 1.799, 10.768], [8.499, 0.38, 6.435], [6.005, 5.307, 8.027], [9.253, 5.872, 6.97], [6.666, 1.824, 12.054], [6.725, 3.708, 10.111], [2.183, 1.842, 8.216], [8.112, 10.235, 7.878], [0.698, 2.908, 6.295], [6.203, 8.906, 9.132], [9.8, 2.844, 7.142], [8.514, 3.61, 11.849], [1.029, 2.347, 9.249], [5.594, 0.103, 7.408], [2.898, 3.409, 11.581], [5.11, 3.595, 15.745], [1.512, 9.627, 7.884], [6.316, 8.195, 10.558], [10.091, 1.973, 8.479], [9.031, 7.017, 9.895], [4.228, 4.097, 9.472], [7.318, 10.379, 5.423], [6.749, 0.866, 9.826], [2.858, 4.351, 10.23], [6.644, 9.436, 11.605], [7.854, 5.862, 6.137], [1.434, 7.113, 6.12], [4.454, 0.684, 15.112], [2.847, 8.397, 9.83], [1.994, 0.681, 5.855], [9.397, 4.352, 7.508], [9.826, 9.435, 11.632], [1.475, 2.678, 12.091], [9.628, 4.759, 11.993], [9.684, 5.742, 10.683], [4.978, 7.421, 11.032], [5.011, 2.874, 6.22], [5.503, 6.865, 5.92], [4.252, 7.87, 5.927], [7.501, 7.1, 10.477], [9.247, 8.753, 12.974], [8.868, 0.262, 11.379], [9.069, 6.907, 8.233], [4.816, 9.271, 5.212], [9.75, 8.408, 10.355], [2.795, 5.898, 10.632], [6.92, 3.439, 11.715], [2.5, 8.381, 8.276], [2.096, 2.129, 6.611], [8.59, 2.023, 6.412], [3.357, 7.354, 10.96], [5.71, 4.23, 5.639], [5.738, 3.947, 8.903], [9.097, 5.893, 14.911], [9.296, 5.548, 13.339], [7.256, 0.472, 11.33], [1.498, 3.931, 9.422], [1.685, 7.072, 7.74], [0.053, 6.23, 6.002], [9.991, 10.393, 6.129], [1.025, 9.971, 6.354], [5.981, 4.23, 12.723], [6.66, 10.376, 8.59], [6.28, 5.552, 6.426], [3.852, 8.416, 7.394], [5.303, 1.534, 5.338], [3.381, 3.003, 6.186], [5.571, 2.79, 7.764], [1.128, 8.597, 5.526], [0.507, 3.966, 12.228], [5.718, 0.02, 5.785], [2.946, 6.941, 5.435], [3.138, 6.422, 15.107], [8.53, 9.802, 17.821], [6.801, 9.33, 21.671], [5.051, 0.168, 19.916], [3.517, 0.059, 17.906], [6.798, 4.083, 21.673], [1.544, 2.658, 19.687], [8.551, 3.757, 23.484], [8.551, 9.009, 23.484], [5.049, 5.198, 21.966], [9.996, 8.438, 18.537], [1.53, 0.073, 19.783], [10.217, 1.569, 19.248], [10.3, 9.332, 21.668], [1.557, 1.315, 23.431], [8.549, 10.446, 21.958], [1.601, 4.065, 18.258], [3.31, 1.55, 19.316], [8.825, 4.136, 17.852], [10.303, 1.357, 21.477], [5.051, 1.315, 23.43], [3.297, 4.085, 21.673], [5.021, 2.631, 19.231], [10.531, 5.457, 17.879], [5.051, 10.445, 21.959], [4.736, 8.055, 18.8], [1.548, 3.755, 23.491], [7.356, 8.35, 18.552], [1.681, 7.899, 19.547], [6.8, 6.608, 21.482], [3.299, 7.861, 23.063], [8.477, 5.706, 19.461], [3.299, 2.608, 23.058], [4.95, 4.051, 17.617], [10.3, 2.611, 23.059], [5.621, 8.394, 14.324], [7.756, 8.813, 14.272], [1.546, 9.008, 23.485], [1.55, 5.196, 21.966], [10.398, 6.694, 19.397], [0.883, 9.884, 11.803], [3.302, 1.361, 21.471], [8.578, 0.223, 19.831], [3.325, 6.67, 19.372], [5.046, 3.755, 23.487], [6.621, 6.674, 19.129], [1.706, 7.555, 15.395], [10.303, 4.08, 21.672], [8.543, 1.318, 23.428], [1.927, 8.588, 17.068], [1.556, 6.568, 23.435], [1.549, 10.448, 21.958], [8.465, 1.382, 17.71], [3.304, 6.611, 21.479], [3.298, 9.336, 21.676], [10.3, 6.607, 21.481], [8.552, 6.567, 23.437], [6.388, 0.138, 17.74], [7.018, 1.77, 19.263], [6.798, 1.358, 21.472], [5.051, 9.005, 23.484], [6.801, 7.859, 23.063], [10.698, 0.165, 17.71], [3.222, 5.355, 17.874], [10.3, 7.863, 23.06], [4.991, 5.548, 19.874], [1.58, 5.416, 19.874], [6.798, 2.61, 23.056], [8.552, 5.197, 21.964], [5.05, 6.565, 23.441], [10.444, 6.667, 15.352], [6.916, 3.322, 17.833], [2.292, 9.474, 12.731], [8.717, 4.62, 15.87], [2.097, 0.819, 15.878], [10.487, 2.965, 17.656], [1.846, 1.913, 13.434], [1.148, 9.304, 18.491], [5.063, 10.015, 13.989], [4.282, 2.659, 13.531], [6.106, 5.787, 17.47], [5.011, 9.755, 18.408], [2.679, 7.797, 12.351], [8.704, 2.948, 19.668], [8.462, 9.636, 15.857], [6.76, 0.112, 13.878], [3.887, 10.263, 12.605], [7.805, 6.895, 14.904], [6.923, 1.741, 15.749], [5.473, 5.942, 14.754], [3.011, 2.751, 17.581], [1.855, 9.338, 14.405]]}, "run_times": ["melt and quench of 2 cells with the learned potential PET-MAD, 64 runs (164 atoms): 3,518 to 6,139 s each on 4 vCPUs (AMD EPYC).", "r²SCAN relaxation, 128 runs (164 atoms): 112 to 991 s each on 16 vCPUs (AMD EPYC, Intel Xeon).", "HSE06 single point, 4 runs (164 atoms): 433 to 729 s each on 16 vCPUs (AMD EPYC, Intel Xeon)."]}